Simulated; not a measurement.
{"formula": "CdZn3Se4", "space_group": "P-43m", "property": "point defect", "of": {"defect": "N on Se's site"}, "method": {"name": "HSE06 supercell at one k-point, with the atoms held where r²SCAN left them after a search in PBEsol, and corrected for its size", "program": "VASP 6.6.1, with our DFT code for the band gap and the permittivities, and pydefect 0.10.1 for the correction", "known_error": "Only two deep acceptors' levels were checked, which were 0.06 and 0.13 eV deeper than measured."}, "notes": ["Only the nearest neighbours are listed, so longer bonds may be left out.", "A shallow level's depth isn't the hybrid's own, since the model takes its mass and permittivity from the study in r²SCAN.", "The remaining notes are on the crystal's structure and ground state.", "The gap in r²SCAN is typically 20 to 30% too narrow, by our tests."], "caution": "The crystal's structure or ground state is in some doubt; see the notes after the results.", "structure": {"cell": {"a": 5.783}, "sites": [["Cd", "1a", 0, 0, 0], ["Zn", "3c", 0, 0.5, 0.5], ["Se", "4e", 0.2615, 0.2615, 0.2615]], "relaxed_in": "r²SCAN", "starting_structure": "a calculated one from the Materials Project"}, "values": {"host_band_gap_eV": 2.1, "stable_charges": [0, -1], "transition_levels": [{"charges": "0/-1", "above_valence_band_eV": 0.11, "below_conduction_band_eV": 1.99, "kind": "shallow acceptor"}]}, "ground_state": {"method": "r²SCAN", "program": "our DFT code", "energy_above_hull_meV_per_atom": 14, "magnetic_order": "none"}, "notes_on_the_results": {"notes": ["Charges from +3 to −1 were calculated, in a supercell of 48 atoms whose images lie 10.0 Å apart. There, at one mean-value k-point, away from Γ, VASP relaxed 19 defect structures with PBEsol, and then, with r²SCAN, the best at each charge that the defect held. A relaxation stops, often at its first step in the second functional, once it is predicted to gain under 4 meV more in the first or 8 meV in the second, and that gain is counted. One that runs out of steps may have up to 50 meV left. The size correction (after Kumagai and Oba) uses a static permittivity of 9.7.", "VASP then ran HSE06 on three of the defect's structures and on the perfect cell, with the atoms held. Those are the states that were stable in r²SCAN or might become so, and the hybrid hasn't tested any other charge. The valence-band top is the perfect cell's highest level, moved by r²SCAN's step from its k-point to the true top, and the gap of 2.1 eV is HSE06's by our DFT code.", "As the Fermi level rises through the gap, the defect's charge goes from 0 to −1. (0/−1) is shallow: no deeper state of its hole was found, and a hydrogen-like model with a calculated band mass of 0.79 free-electron masses binds it by roughly 0.11 eV. No positive state was found to be stable in the gap.", "Counting from the valence-band top, the study from r²SCAN's energies, in the same gap, has (0/−1) shallow, about 0.11 eV from the valence-band top by a hydrogen-like model.", "At a charge of −1, it has 3 Zn at 1.96 Å and 1 Cd at 2.20 Å, where Se had 3 Zn at 2.47 Å and 1 Cd at 2.62 Å.", "The remaining notes are on the crystal's structure and ground state.", "Learned potentials relaxed some other structures of this formula and put them higher, and DFT didn't calculate them, so one may still be lower."]}, "run_times": {"this_property": ["Our DFT code, r²SCAN single point (8 atoms, 54 k-points): 6 s on 4 vCPUs (Intel Xeon).", "Our DFT code, HSE06 single point (8 atoms, 54 k-points): 16 s on 16 vCPUs (Intel Xeon).", "Our DFT code, r²SCAN single point with band energies (8 atoms, 5×5×5 k-mesh, bands at 4 k-points): 6 s on 4 vCPUs (Intel Xeon).", "Our DFT code, r²SCAN DFPT Γ-point phonons, permittivity and Born charges with their ground state (8 atoms, 5×5×5 k-mesh, 7×7×7 k-mesh for the density and further k-points of its own for the field's response): 54 s on 16 vCPUs (Intel Xeon).", "pydefect, finite-size charge corrections, 30 runs: 2 to 4 s each on 4 vCPUs (AMD EPYC), summing to 71 s.", "Its runs, timed or not, include those on the perfect crystal, and the semilocal search for the defect's structures."]}}